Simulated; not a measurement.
{"formula": "Fe2WAl", "space_group": "Fm-3m", "property": "relaxed structure and formation energy", "method": {"name": "r²SCAN", "program": "dft", "known_error": "On magnetic metals in our tests, it missed measured formation enthalpies by 0.08 eV per atom and volumes by 2% on average. Its competing phases and elements may have used any of our builds. Put on one zero, their energies agreed within 0.13 meV per atom in nine of ten, but about one magnetic run in fifty ended in another state."}, "notes": ["A learned potential took the relaxation's first steps, and DFT finished it. No distortion of lower symmetry was looked for, except any that an order of spins or orbitals brings, so the crystal may be unstable against one.", "The values with spin–orbit coupling rest on a further run, with no atom moved and the spins started along c. All the others leave it out.", "The hull is built from a list of measured and predicted phases of these elements, in the same method. Most of those were relaxed by a learned potential and then loosely by DFT, which in a few left the potential's cell as it was.", "In our tests the cohesive energies of 22 transition metals missed by 0.4 eV per atom on average, and a compound carries its elements' errors in proportion.", "The states at the Fermi level are averaged over about 0.1 eV.", "Our list of phases has no other structure of this formula, so none was compared.", "The relaxed crystal is itself among the listed phases, one from the Materials Project.", "r²SCAN puts the magnetic metals Cr, Fe and Co too low in energy beside many of their compounds, so one that has been made can seem unstable, most of all where that element is among its competing phases. In our tests, the formation energies of CoSb, Co₂P, Zr₂Co, HfCo₂, FeGe, FeSi and Cr₃Si lay about 0.1 to 0.2 eV per atom above measured ones, but those of Pt's alloys with Cr or Fe (CrPt₃, FePt, FePt₃ and Fe₃Pt) lay about as far below.", "r²SCAN can give a metal moments that are too large, or that the real one lacks, and can choose the wrong order."], "caution": "Some of these results are doubtful; see the notes after them.", "structure": {"cell": {"a": 5.888}, "sites": [["Fe", "8c", 0.25, 0.25, 0.25], ["W", "4a", 0, 0, 0], ["Al", "4b", 0.5, 0.5, 0.5]], "relaxed_in": "r²SCAN", "before_relaxation": {"source": "a calculated one from the Materials Project", "space_group": "Fm-3m", "cell": {"a": 5.819}, "sites": [["Fe", "8c", 0.25, 0.25, 0.25], ["W", "4a", 0, 0, 0], ["Al", "4b", 0.5, 0.5, 0.5]]}}, "values": {"formation_energy_eV_per_atom": -0.106, "energy_above_hull_meV_per_atom": 64, "cohesive_energy_eV_per_atom": 5.33, "band_gap_eV": 0.0, "states_at_fermi_level_per_eV_per_atom": 0.36, "unenhanced_sommerfeld_coefficient_mJ_per_K2_per_mol_of_atoms": 0.84, "density_g_per_cm3": 10.5, "volume_Å3_per_atom": 12.76, "magnetic_order": "antiferromagnetic", "kind_of_order_is_decided_in_this_method": true, "net_moment_μB_per_formula_unit": 0.0, "formation_energy_with_spin_orbit_eV_per_atom": -0.097, "band_gap_with_spin_orbit_eV": 0.0, "states_at_fermi_level_with_spin_orbit_per_eV_per_atom": 0.36, "dimensions_of_bonding": 3, "is_polar": false, "nearest_neighbours_Å": {"Fe–Al": 2.55, "Fe–W": 2.55}, "neighbours": {"Fe": "4 Al at 2.55 Å, 4 W at 2.55 Å and 6 Fe at 2.94 Å", "W": "8 Fe at 2.55 Å and 6 Al at 2.94 Å", "Al": "8 Fe at 2.55 Å and 6 W at 2.94 Å"}, "lowest_mixture_of_other_formulas": [{"formula": "Fe2Al", "space_group": "P-3m1", "share_of_atoms": 0.75, "formation_energy_eV_per_atom": -0.227, "structure_is_from": "Alexandria"}, {"formula": "W", "share_of_atoms": 0.25}], "energy_above_that_mixture_meV_per_atom": 64}, "notes_on_the_results": {"notes": ["The formation energy is relative to ferromagnetic bcc Fe, bcc W and fcc Al.", "In its magnetic order, a distortion strains the crystal by up to 1.8%, which is averaged out in the structure that is given."]}, "run_times": {"relaxation_and_ground_state": ["The learned potential PET-OMat, first guess at the structure, which DFT may not use (4 atoms): 8 s on 4 vCPUs (AMD EPYC).", "r²SCAN single point, 15 runs: from 5 s (4 atoms, 1,024 k-points, light settings) to 37 s (8 atoms, 864 k-points, spin-polarised) on 4 vCPUs, summing to 3.3 min.", "r²SCAN relaxation, 2 runs (4 atoms, 9×9×9 k-mesh, spin-polarised): 8 s (4 steps) and 10 s (3 steps) on 4 vCPUs (AMD EPYC).", "r²SCAN relaxation, 5 runs (spin-polarised): from 9 s (4 atoms, 16×16×16 k-mesh, 4 steps) to 14 s (8 atoms, 392 k-points, 6 steps) on 16 vCPUs (AMD EPYC), summing to 57 s.", "r²SCAN single point, 2 runs (4 atoms, spin-polarised, light settings): 6 s (9×9×9 k-mesh) and 8 s (1,024 k-points) on 4 vCPUs (AMD EPYC).", "r²SCAN single point with band energies (8 atoms, 864 k-points, bands at 207 k-points, spin-polarised): 18 s on 16 vCPUs (AMD EPYC).", "r²SCAN single point with density of states (8 atoms, 245 k-points, 1,960-point k-mesh for the density of states, spin-polarised): 10 s on 16 vCPUs (AMD EPYC).", "r²SCAN+SOC single point with density of states (8 atoms, 245 k-points, 1,960-point k-mesh for the density of states): 25 s on 16 vCPUs (AMD EPYC).", "Together these used 45 vCPU-minutes."]}}